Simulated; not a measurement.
{"formula": "WMoCo2P4", "space_group": "P-6m2", "property": "band gap", "method": {"name": "HSE06, without phonons or spin–orbit coupling, but for the values that name the coupling", "program": "dft", "known_error": "In our tests HSE06 closed several narrow gaps, of up to 0.3 eV, and an optical one of 0.75 eV. A zero can also be false where the real crystal has a lower symmetry."}, "values": {"band_gap_eV": 0.0, "band_gap_with_spin_orbit_eV": 0.0}, "structure": {"cell": {"a": 3.292, "c": 11.132}, "sites": [["W", "1a", 0, 0, 0], ["Mo", "1b", 0, 0, 0.5], ["Co", "2g", 0, 0, 0.2502], ["P", "2h", "1/3", "2/3", 0.1414], ["P", "2i", "2/3", "1/3", 0.3586]], "relaxed_in": "r²SCAN", "starting_structure": "a calculated one from the Open Quantum Materials Database"}, "ground_state": {"method": "r²SCAN", "program": "dft", "energy_above_hull_meV_per_atom": 0, "band_gap_eV": 0.0, "band_gap_with_spin_orbit_eV": 0.0, "magnetic_order": "none"}, "notes_on_the_results": {"notes": ["When HSE06 is made self-consistent with spin–orbit coupling, there is still no gap."]}, "run_times": {"this_property": ["HSE06 single point with band energies (8 atoms, 192 k-points, bands at 11 k-points): 25 s on 16 vCPUs (AMD EPYC).", "r²SCAN+SOC single point with band energies (8 atoms, 300 k-points, with a search for the band edges over many further k-points): 16 s on 16 vCPUs (AMD EPYC).", "HSE06+SOC single point with band energies (8 atoms, 192 k-points, bands at 4 k-points): 2.5 min on 16 vCPUs (AMD EPYC).", "Together these used 52 vCPU-minutes."]}}